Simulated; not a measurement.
{"title": "SiH₃(g) + H* → SiH₄(g), at a surface Si atom at a step's edge on H-covered 4H-SiC(000-1) with bilayer steps", "sort": "abstraction by a radical", "process": "epitaxy on 4H-SiC from the vapour, or its doping, pretreatment or contamination", "equation": "SiH₃(g) + H* → SiH₄(g)", "surface": "H-covered 4H-SiC(000-1) with bilayer steps: the face that ends in C, with a strip of the top bilayer, four zigzag chains wide, that runs along ⟨11-20⟩ and repeats every eight. The slab is two atomic layers thinner between the strips. The site is at the edge that ends in atoms with one dangling bond each. At the other edge, a top atom of Si is bonded to the lower terrace, and one of C bears two H. The terraces are far narrower than an off-axis wafer's, and only one of the polytype's two sorts of bilayer is on top. Each dangling bond bears H. The site is a surface Si atom at a step's edge. In the equation, * marks a group on the surface.", "molecules": ["the silyl radical"], "series": [{"series": "abstraction by a radical, as the face changes (reaction: SiH₃(g) + H* → SiH₄(g); crystal: 4H-SiC; cover of the other sites: H)", "what_changes": "the face", "here": "(000-1) with bilayer steps, at a surface Si atom at a step's edge"}, {"series": "abstraction by a radical, as the reaction changes (crystal: 4H-SiC; face: (000-1) with bilayer steps; cover of the other sites: H; at a surface Si atom at a step's edge)", "what_changes": "the reaction", "here": "SiH₃(g) + H* → SiH₄(g)"}], "method": {"slab": "The slab has 6 atomic layers, and was built at the bulk's r²SCAN+rVV10 lattice constants. Its lowest two layers are held, as is the underside's ending of H. The top's reconstruction and cover were chosen, and weren't tested against others. For this record DFT relaxed all but the 96 held atoms of the slab's 232 (Si₈₀C₈₀H₇₂), in a periodic cell of 12.30 by 21.30 Å at 90° (2.62 nm²) that is 25 Å high.", "dft": "Plane-wave PAW DFT in our DFT code, with a cutoff of 510 eV (around which the plane waves fade out), the single k-point (0.25, 0.25), Gaussian smearing of 0.02 eV and a dipole correction. Each gas is one molecule in a box, at the same cutoff. Structures were converged on r²SCAN+rVV10's own forces, to 0.03 eV/Å unless a doubt says otherwise, by our optimiser, in which a learned potential only chooses the next point. Each energy is then a single point with a search for lower electronic states, magnetic ones included. The values in HSE06-D3(BJ), rev-vdW-DF2, RPBE and ωB97M-V are such single points on r²SCAN+rVV10's structures, and not those methods' own minima or saddles. RPBE has no dispersion term, so can put a state that dispersion binds, as it does a large adsorbed molecule, far too high.", "search": "Paths were searched with the potential PET-MAD (PET-MAD-S 1.6, learned from r²SCAN without spin), with D3(BJ) added. From 1 choice of reacting atoms it relaxed 99 poses with the bonds half made, tried to climb from 6 of them to saddles, and drove the bonds from 10 other starts, and found 8 paths, repeats included. 2 of the lowest paths were then tried in DFT. The record gives one that runs downhill from the gas if there is one, and otherwise the lowest, preferring those without side reactions. Each saddle has a negative curvature in DFT, and was followed down on both sides. A lower path, or another reaction altogether, may exist. Any barrier between the gas and the path's start wasn't searched for in DFT.", "clusters": "A value “on a cluster” is the slab's in ωB97M-V, plus the named method's less ωB97M-V's on C3H13Si2, which is cut from each structure around the reacting atoms, with H on its 7 cut bonds. A gas is its own cluster. Those runs are our DFT code's, all-electron and scalar-relativistic, with the functionals in x2c-TZVPPall with added diffuse functions, and with no counterpoise correction. CCSD(T) is on restricted Hartree–Fock orbitals, with a frozen core and frozen natural orbitals, in x2c-TZVPPall, and MP2 adds the step to x2c-QZVPPall with diffuse functions, without extrapolating. Whatever the cluster leaves out, such as most of a molecule's binding by dispersion, stays the hybrid's. As a test of the cut, the change from r²SCAN+rVV10 to ωB97M-V in the barrier differs by 0.01 eV between cluster and slab, or 10% of that value.", "zero_point_terms": "They are harmonic, from the vibrations of 11 atoms at and around the reacting bonds, with all the others held. Each is for r²SCAN+rVV10's own states, and needn't suit a method whose value is between others.", "warnings": "The optimiser's points go through the program's interface for dynamics, which can warn of a trajectory's energy whenever the search jumps to an unrelated structure. A real change of electronic state at a given structure shows against its single point, and is then listed as a doubt."}, "known_errors": ["This sort of step missed our check against measurements. Against 3 measured activation energies for an H atom to take hydrogen from silicon or diamond, with zero-point terms added and the lowest of our mechanisms for each, r²SCAN+rVV10 was off by 0.15 eV on average (131% of their mean size), and too low in each. Most of that error is diamond's, as silicon has almost no barrier.", "In 94 random steps of this kind, a second search with two to four times the tries found a path more than 0.1 eV lower, or one with no barrier, in 6, where barriers averaged 1.0 eV. Six slower ones hadn't ended, and neither search can find a mechanism that wasn't among its routes.", "On our structures, mostly of non-metals, VASP's single points repeated 133 of r²SCAN+rVV10's barriers to 0.008 eV on average (1% of their mean size), and 159 reaction energies to 0.012 eV (1%). A finer k-mesh moved such values by under 0.01 eV on average (under 1%), and by 0.17 eV at most.", "Energies are electronic ones, extrapolated to no smearing, with no zero-point, thermal or entropy terms and no spin–orbit coupling. They hold for this slab and coverage, and the slab's size wasn't varied for this case."], "doubts": ["Some of these results are doubtful; see the notes after them."], "reacting_bonds": {"site_and_mechanism": "the radical bonds to the H atom", "bonds_to_form": ["Si233–H231"], "bonds_to_break": ["Si19–H231"]}, "outcome": "One saddle was found on the path. The path's largest rise is from the path's end to the products apart.", "values": [{"quantity": "barrier", "definition": "The energy of the saddle less that of intermediate 1.", "eV": {"r²SCAN+rVV10": 0.15, "CCSD(T) on a cluster": 0.35, "HSE06-D3(BJ)": 0.18, "rev-vdW-DF2": 0.09, "RPBE": 0.12, "ωB97M-V": 0.31}, "agreement": "The slab's 4 methods with dispersion span 0.22 eV, or 147% of r²SCAN+rVV10's value.", "zero_point_term_to_add_eV": {"r²SCAN+rVV10": -0.09}}, {"quantity": "saddle's energy from the gas", "definition": "The energy of the saddle less that of the reactants apart. It's negative where the saddle lies below the gas's level.", "eV": {"r²SCAN+rVV10": -0.06, "CCSD(T) on a cluster": 0.14, "HSE06-D3(BJ)": -0.17, "rev-vdW-DF2": -0.16, "RPBE": 0.21, "ωB97M-V": 0.07}, "agreement": "The slab's 4 methods with dispersion disagree on the sign, and span 0.24 eV. RPBE, without dispersion, has the opposite sign to r²SCAN+rVV10. CCSD(T) on a cluster has the opposite sign to r²SCAN+rVV10.", "zero_point_term_to_add_eV": {"r²SCAN+rVV10": -0.08}}, {"quantity": "reverse barrier", "definition": "The energy of the saddle less that of the path's end.", "eV": {"r²SCAN+rVV10": 0.22, "CCSD(T) on a cluster": 0.41, "HSE06-D3(BJ)": 0.19, "rev-vdW-DF2": 0.19, "RPBE": 0.31, "ωB97M-V": 0.33}, "agreement": "The slab's 4 methods with dispersion span 0.14 eV, or 64% of r²SCAN+rVV10's value.", "zero_point_term_to_add_eV": {"r²SCAN+rVV10": -0.13}}, {"quantity": "largest rise", "definition": "Each method's own largest rise from one state to a later one, between the reactants and the products, among the states that it calculated. In r²SCAN+rVV10 it's from the path's end to the products apart.", "eV": {"r²SCAN+rVV10": 0.19, "CCSD(T) on a cluster": 0.35, "HSE06-D3(BJ)": 0.3, "rev-vdW-DF2": 0.21, "RPBE": 0.21, "ωB97M-V": 0.31}, "agreement": "The slab's 4 methods with dispersion span 0.12 eV, or 63% of r²SCAN+rVV10's value.", "zero_point_term_to_add_eV": {"r²SCAN+rVV10": -0.02}}, {"quantity": "adsorption energy", "definition": "The energy of intermediate 1 less that of the reactants apart. It's negative where the gas binds, before it reacts. Only places near the reacting sites were searched.", "eV": {"r²SCAN+rVV10": -0.21, "CCSD(T) on a cluster": -0.22, "HSE06-D3(BJ)": -0.35, "rev-vdW-DF2": -0.24, "RPBE": 0.09, "ωB97M-V": -0.24}, "agreement": "The slab's 4 methods with dispersion agree on the sign, and span 0.14 eV, or 67% of r²SCAN+rVV10's value. RPBE, without dispersion, has the opposite sign to r²SCAN+rVV10.", "zero_point_term_to_add_eV": {"r²SCAN+rVV10": 0.01}}, {"quantity": "reaction energy", "definition": "The energy of the products apart less that of the reactants apart. It's negative where the step releases energy. The surface after was relaxed from this path's end, and may not be in its lowest form.", "eV": {"r²SCAN+rVV10": -0.1, "CCSD(T) on a cluster": -0.04, "HSE06-D3(BJ)": -0.06, "rev-vdW-DF2": -0.14, "RPBE": -0.2, "ωB97M-V": -0.03}, "agreement": "The slab's 4 methods with dispersion agree on the sign, and span 0.11 eV. RPBE, without dispersion, has the same sign as r²SCAN+rVV10.", "zero_point_term_to_add_eV": {"r²SCAN+rVV10": 0.03}}, {"quantity": "reaction energy before anything leaves", "definition": "The energy of the path's end less that of the reactants apart.", "eV": {"r²SCAN+rVV10": -0.28, "CCSD(T) on a cluster": -0.27, "HSE06-D3(BJ)": -0.36, "rev-vdW-DF2": -0.35, "RPBE": -0.1, "ωB97M-V": -0.26}, "agreement": "The slab's 4 methods with dispersion agree on the sign, and span 0.10 eV, or 36% of r²SCAN+rVV10's value. RPBE, without dispersion, has the same sign as r²SCAN+rVV10.", "zero_point_term_to_add_eV": {"r²SCAN+rVV10": 0.05}}, {"quantity": "desorption energy of what leaves", "definition": "The energy of the products apart less that of the path's end. It includes the surface's relaxation afterwards, and no barrier to it was searched for.", "eV": {"r²SCAN+rVV10": 0.19, "CCSD(T) on a cluster": 0.24, "HSE06-D3(BJ)": 0.3, "rev-vdW-DF2": 0.21, "RPBE": -0.1, "ωB97M-V": 0.23}, "agreement": "The slab's 4 methods with dispersion agree on the sign, and span 0.11 eV, or 58% of r²SCAN+rVV10's value. RPBE, without dispersion, has the opposite sign to r²SCAN+rVV10.", "zero_point_term_to_add_eV": {"r²SCAN+rVV10": -0.02}}], "rate_constants": {"about": "log₁₀ of rates in s⁻¹ over one saddle at one site, by harmonic transition-state theory. Each takes its method's energies, and r²SCAN+rVV10's quantum vibrations of the atoms that the zero-point terms cover, with those under 50 cm⁻¹ raised to that. The spread is that of the methods with dispersion. It isn't the whole error, since tunnelling, other paths, anharmonic motion and the other atoms' entropy are left out. None is given where a barrier is too low for the theory, or from a molecule that the method binds by under 3kT. They haven't been checked against measurements, and aren't rates of growth or etching.", "tables": [{"of": "From the gas over the saddle. It's for a free site and an ideal gas at 1 Torr, and holds while adsorbed molecules mostly desorb again. None is given where they would mostly fill the site.", "rates": [{"celsius": 1100, "log10_per_second": {"r²SCAN+rVV10": null, "CCSD(T) on a cluster": 4.1, "HSE06-D3(BJ)": null, "rev-vdW-DF2": null, "RPBE": 3.9, "ωB97M-V": 4.4}}, {"celsius": 1350, "log10_per_second": {"r²SCAN+rVV10": null, "CCSD(T) on a cluster": 4.3, "HSE06-D3(BJ)": null, "rev-vdW-DF2": null, "RPBE": 4.1, "ωB97M-V": 4.5}}, {"celsius": 1600, "log10_per_second": {"r²SCAN+rVV10": null, "CCSD(T) on a cluster": 4.5, "HSE06-D3(BJ)": null, "rev-vdW-DF2": null, "RPBE": 4.3, "ωB97M-V": null}}]}]}, "notes": ["Where two minima follow each other on the path, the saddle between them wasn't located. They can differ in conformation or in bonding."], "states": {"about": "All of these are r²SCAN+rVV10's, unless a key names another method. An atom's number is its place in the cell, and a bonded neighbour is any atom within about 1.3 times the sum of the covalent radii, which at a saddle can be a mere contact. Energies count from the surface before the step, with any arriving gas far away. An imaginary wavenumber is from DFT's curvature along a direction that the optimiser's model gave, so its size is a lower limit. Stiff vibrations are the harmonic ones above 1300 cm⁻¹, of the atoms around the reacting bonds alone. Atoms' moments are Hirshfeld's. A slab's gap and edges are those of the whole thin slab at its k-points, surface states and underside included, so they aren't the material's own. Those points omit Γ, so they can overstate even the slab's gap, and serve only to compare states. Where a molecule has no bound empty level, its LUMO is a state of its box. The dipole is the whole cell's, and is positive where its positive end is on top.", "in_order": [{"state": "the surface before the step", "is": "a minimum", "lengths_Å": {"Si19–H231": 1.5}, "stiff_vibrations_per_cm": [2133, 3006, 3006], "bonded_neighbours_Å": {"Si19": "H231 1.50, C3 1.87, C2 1.87, C47 1.88", "H231": "Si19 1.50"}, "bader_charges_e": {"Si19": 2.88, "H231": -0.71}, "gap_eV": {"r²SCAN+rVV10": 3.29, "HSE06-D3(BJ)": 3.9}, "band_edges_from_the_vacuum_eV": {"r²SCAN+rVV10": {"highest_filled": -4.54, "lowest_empty": -1.25}, "HSE06-D3(BJ)": {"highest_filled": -4.94, "lowest_empty": -1.04}}, "dipole_e_Å": 2.49}, {"state": "the arriving gas", "is": "a molecule of SiH₃", "stiff_vibrations_per_cm": [2203, 2240, 2241], "bonded_neighbours_Å": {"Si233": "H236 1.48, H234 1.48, H235 1.48"}, "bader_charges_e": {"Si233": 2.07}, "moments_muB": {"molecule": 1.0, "Si233": 0.86}, "homo_lumo_gap_eV": {"r²SCAN+rVV10": 2.72, "HSE06-D3(BJ)": 3.07}}, {"state": "the path's start", "is": "a minimum", "energy_eV": -0.19, "lengths_Å": {"Si233–H231": 3.55, "Si19–H231": 1.5}}, {"state": "intermediate 1", "is": "a minimum", "energy_eV": -0.21, "lengths_Å": {"Si233–H231": 2.77, "Si19–H231": 1.5}, "stiff_vibrations_per_cm": [2040, 2183, 2212, 2222, 3006, 3007], "bonded_neighbours_Å": {"Si19": "H231 1.50, C2 1.87, C3 1.87, C47 1.88", "H231": "Si19 1.50", "Si233": "H234 1.48, H235 1.49, H236 1.49"}, "bader_charges_e": {"Si19": 2.87, "H231": -0.71, "Si233": 2.08}, "moments_muB": {"cell": 1.0, "Si233": 0.72}, "gap_eV": {"r²SCAN+rVV10": 1.94, "HSE06-D3(BJ)": 2.4}, "dipole_e_Å": 2.43}, {"state": "the saddle", "is": "a saddle", "energy_eV": -0.06, "lengths_Å": {"Si233–H231": 1.74, "Si19–H231": 1.82}, "angles_deg": {"Si19–H231–Si233": 170}, "imaginary_wavenumber_per_cm": 785, "stiff_vibrations_per_cm": [2171, 2191, 2200, 3009, 3009], "bonded_neighbours_Å": {"Si19": "H231 1.82, C3 1.87, C2 1.87, C47 1.87", "H231": "Si233 1.74, Si19 1.82", "Si233": "H234 1.49, H236 1.49, H235 1.49, H231 1.74"}, "bader_charges_e": {"Si19": 2.41, "H231": -0.49, "Si233": 2.31}, "moments_muB": {"cell": 1.0, "Si233": 0.34, "Si19": 0.29}, "gap_eV": {"r²SCAN+rVV10": 1.27, "HSE06-D3(BJ)": 1.66}, "dipole_e_Å": 2.34}, {"state": "the path's end", "is": "a minimum", "energy_eV": -0.28, "lengths_Å": {"Si233–H231": 1.48, "Si19–H231": 3.24}, "stiff_vibrations_per_cm": [2195, 2222, 2223, 2232, 3014, 3014], "bonded_neighbours_Å": {"Si19": "C2 1.87, C3 1.87, C47 1.88", "H231": "Si233 1.48", "Si233": "H234 1.48, H236 1.48, H235 1.48, H231 1.48"}, "bader_charges_e": {"Si19": 2.16, "H231": -0.69, "Si233": 2.75}, "moments_muB": {"cell": 1.0, "Si19": 0.55}, "gap_eV": {"r²SCAN+rVV10": 1.84, "HSE06-D3(BJ)": 2.26}, "dipole_e_Å": 2.47}, {"state": "the surface after the step", "is": "a minimum", "stiff_vibrations_per_cm": [3015, 3015], "bonded_neighbours_Å": {"Si19": "C2 1.87, C3 1.87, C47 1.88"}, "bader_charges_e": {"Si19": 2.14}, "moments_muB": {"cell": 1.0, "Si19": 0.58}, "gap_eV": {"r²SCAN+rVV10": 1.86, "HSE06-D3(BJ)": 2.3}, "band_edges_from_the_vacuum_eV": {"r²SCAN+rVV10": {"highest_filled": -3.77, "lowest_empty": -1.91}, "HSE06-D3(BJ)": {"highest_filled": -4.07, "lowest_empty": -1.77}}, "dipole_e_Å": 2.49}, {"state": "the leaving gas", "is": "a molecule of SiH₄", "lengths_Å": {"Si233–H231": 1.48}, "stiff_vibrations_per_cm": [2237, 2242, 2243, 2243], "bonded_neighbours_Å": {"H231": "Si233 1.48", "Si233": "H236 1.48, H234 1.48, H231 1.48, H235 1.48"}, "bader_charges_e": {"H231": -0.69, "Si233": 2.77}, "homo_lumo_gap_eV": {"r²SCAN+rVV10": 8.81, "HSE06-D3(BJ)": 9.0}}]}, "structures": {"about": "Positions in Å of the reacting groups and the atoms that hold them, with the vacuum along +z. The slab is periodic in its plane, so two bonded atoms may be printed a cell apart. The minima and saddles are r²SCAN+rVV10's.", "the path's start": "C2 4.61 9.74 13.12; C3 7.69 9.74 13.12; Si19 6.15 8.87 12.51; C47 6.15 8.87 10.63; H231 6.15 7.47 13.04; Si233 6.12 4.14 14.29; H234 6.12 3.95 15.76; H235 4.88 4.82 13.84; H236 7.34 4.86 13.83", "the saddle": "C2 4.61 9.73 13.12; C3 7.69 9.73 13.12; Si19 6.15 8.88 12.49; C47 6.15 8.88 10.62; H231 6.14 7.23 13.26; Si233 6.14 5.80 14.25; H234 6.15 6.24 15.67; H235 4.93 4.95 14.02; H236 7.35 4.96 14.01", "the path's end": "C2 4.61 9.73 13.13; C3 7.69 9.73 13.13; Si19 6.15 8.87 12.50; C47 6.15 8.88 10.62; H231 6.18 5.87 13.72; Si233 6.21 4.55 14.40; H234 6.24 4.73 15.87; H235 5.01 3.76 14.03; H236 7.42 3.79 13.98"}, "notes_on_the_results": {"doubts": ["One of the potential's lowest adsorbed complexes reacted as DFT relaxed it, by this step or another, so there may be a way with no barrier, or a deeper well before the saddle."]}, "run_times": ["relaxations with the learned potential PET-MAD and D3(BJ) (232 atoms): 38 s on 8 vCPUs (Intel Xeon).", "search for the step's paths with the learned potential PET-MAD and D3(BJ) (236 atoms): 4,108 s on 16 vCPUs (AMD EPYC).", "r²SCAN+rVV10 relaxation in our DFT code, with the learned potential PET-MAD choosing the steps, 3 runs (231 to 236 atoms): 127 to 903 s each on 16 vCPUs (AMD EPYC).", "r²SCAN+rVV10 single point in our DFT code, with a search for lower electronic states, 7 runs (231 to 236 atoms): 232 to 641 s each on 16 vCPUs (AMD EPYC, Intel Xeon).", "r²SCAN+rVV10 relaxation of a molecule in our DFT code, with the learned potential PET-MAD choosing the steps, 2 runs (4 to 5 atoms): 15 to 36 s each on 8 vCPUs (AMD EPYC).", "r²SCAN+rVV10 single point of a molecule in our DFT code, with a search for lower electronic states, 2 runs (4 to 5 atoms): 18 to 19 s each on 8 vCPUs (AMD EPYC).", "r²SCAN+rVV10 search for saddles and their ends in our DFT code, with the learned potential PET-MAD choosing the steps (236 atoms): 15,453 s on 16 vCPUs (AMD EPYC).", "rev-vdW-DF2 single point of a molecule in our DFT code, with a search for lower electronic states, 2 runs (4 to 5 atoms): 11 to 13 s each on 8 vCPUs (AMD EPYC).", "RPBE single point of a molecule in our DFT code, with a search for lower electronic states, 2 runs (4 to 5 atoms): 7 to 8 s each on 8 vCPUs (AMD EPYC).", "HSE06-D3(BJ) single point of a molecule in our DFT code, with a search for lower electronic states, 2 runs (4 to 5 atoms): 10 to 11 s each on 8 vCPUs (AMD EPYC).", "ωB97M-V single point of a molecule in our DFT code, with a search for lower electronic states, 2 runs (4 to 5 atoms): 37 to 64 s each on 8 vCPUs (AMD EPYC).", "rev-vdW-DF2 single point in our DFT code, with a search for lower electronic states (232 atoms): 128 s on 16 vCPUs (AMD EPYC).", "RPBE single point in our DFT code, with a search for lower electronic states (232 atoms): 68 s on 16 vCPUs (AMD EPYC).", "HSE06-D3(BJ) single point in our DFT code, with a search for lower electronic states (232 atoms): 25 s on one H200.", "ωB97M-V single point in our DFT code, with a search for lower electronic states (232 atoms): 84 s on one H200.", "rev-vdW-DF2 single points on 4 structures in our DFT code, with a search for lower electronic states (236 atoms): 562 s on 16 vCPUs (AMD EPYC).", "RPBE single points on 4 structures in our DFT code, with a search for lower electronic states (236 atoms): 616 s on 16 vCPUs (AMD EPYC).", "HSE06-D3(BJ) single points on 4 structures in our DFT code, with a search for lower electronic states (236 atoms): 89 s on one H200.", "ωB97M-V single points on 4 structures in our DFT code, with a search for lower electronic states (236 atoms): 359 s on one H200.", "r²SCAN+rVV10 force constants by finite differences in our DFT code, 5 runs (231 to 236 atoms): 975 to 2,412 s each on 16 vCPUs (AMD EPYC).", "r²SCAN+rVV10 force constants by finite differences in our DFT code, 2 runs (4 to 5 atoms): 56 to 109 s each on 8 vCPUs (AMD EPYC).", "single points of a molecule or a capped cluster in HSE06-D3(BJ), ωB97M-V, r²SCAN+rVV10, in a triple-zeta basis, in our DFT code, 7 runs (4 to 18 atoms): 3 to 23 s each on 8 vCPUs (AMD EPYC, Intel Xeon).", "CCSD(T) of a molecule or a capped cluster in a triple-zeta basis, with MP2 in a quadruple-zeta one, in our DFT code, 7 runs (4 to 18 atoms): 4 to 554 s each on 8 vCPUs (AMD EPYC, Intel Xeon)."]}